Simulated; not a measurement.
{"fragment": "TaNBr", "formula": "TaNBr", "face": "ε-TaN(10-11)", "about": "Part of a network of reactions for the thermal atomic layer deposition of TaN on itself. The slab was cut from the crystal at rev-vdW-DF2's lattice (a = 5.210, c = 2.913 Å), and is 9.2 Å thick, with its lowest 58% of atoms held and N outermost. In rev-vdW-DF2 it had the lowest surface energy of 12 endings with the film's own formula, of 4 low-index faces that aren't polar, each in its smallest cell. In rev-vdW-DF2's tests of this slab with Cl, CO and an adatom, a finer k-mesh than the energies' moved an energy of adsorption by up to 0.02 eV (0.7%), a wider cell (where the site was the same) by 0.006 eV (0.3%), and more held layers by 0.03 eV (1.1%), where the percentages are of those energies' mean size. Vibrations are taken on a rigid slab, so by the reduced mass the stretch of a bond to one of its N, other than H's, can be a quarter or more too low. The film is taken to be this form of the crystal, though it may grow in another, or be amorphous.", "method": "Plane-wave PAW DFT. rev-vdW-DF2 made the structures and vibrations, from starts that learned potentials proposed, and r²SCAN+rVV10, optB88-vdW and RPBE are single points on those structures. optB88-vdW is close kin to rev-vdW-DF2, so their agreement shows little, and RPBE has no dispersion, so it binds large fragments too weakly. A star marks what is adsorbed. Each fragment is alone in its cell on a clean face, where a film that grows is crowded and rough. Energies are electronic, with no zero-point energy unless they say so. The slab is Ta48N48, with its lowest 56 atoms held, in a cell of 1.12 nm² by 25 Å, with a dipole correction. Its k-mesh is 2×2 shifted for structures and 3×3 shifted for energies, which are extrapolated from a Gaussian smearing of 0.2 eV. Each energy had a search for lower electronic states. rev-vdW-DF2's also tested for a magnet, and the other methods have spin only where it found one. Free molecules and solids were relaxed in rev-vdW-DF2 too, in cells and meshes of their own, and each method has one cutoff for them and the slab. Atoms count as bonded within 1.22 times the sum of their covalent radii plus 0.1 Å, and hollows of different stacking aren't told apart. Wavenumbers are with the slab held still, so by the reduced mass the stretch of a bond to one of its atoms is too low, by up to about half where that atom is much the lighter.", "search": "The learned potential PET-MAD relaxed 112 starts, which were made by docking it at random sites. It then tried 64 changes to the lowest. Another learned potential relaxed 144 more starts. DFT relaxed 4 of the proposed structures.", "known_errors": ["Against 9 binding energies of H, O and small molecules on Ru, Rh and Ir, derived from measurements, the mean absolute error was 0.33 eV (29% of the mean size) in rev-vdW-DF2, 0.49 (43%) in r²SCAN+rVV10, 0.33 (29%) in optB88-vdW and 0.29 (25%) in RPBE. In rev-vdW-DF2, all of them were too strong. RPBE's error is mostly that of NH₃ and two alkanes, which it binds too weakly or not at all. In rev-vdW-DF2, 7 differences between them of over 0.2 eV (0.61 on average) were 25% off, and 100% had the right sign. So rev-vdW-DF2 missed our pass mark (0.2 eV and 25%, with differences under 50% off and 85% right in sign). Trends between faces are barely tested. No measured case had a halogen, a precursor or a large ligand, or was on Mo or a compound.", "In all 26 whole reactions that were checked against tabulated enthalpies (of metal halides, carbonyls and RuO₄), all four methods put the way from the gaseous precursor to the film too far uphill, by a mean 1.6 to 1.9 eV a molecule (47% to 57% of the mean size). Their spread doesn't show this error, and how it's shared among the steps is unknown.", "A random 75 early fragments were searched again, about three times as hard and from another seed. In rev-vdW-DF2 that found a state over 0.1 eV lower (3% of a mean formation energy) in 6 of them, by at most 0.8 eV. The larger ones among them had had about 50 to 65 starts on PET-MAD, where later ones have 112."], "first_starts_that_became_something_else_on_PET-MAD": {"TaN* + Br*": 2}, "formation_energy_eV": {"reaction": "Ta(solid) + HBr(g) + NH3(g) → TaNBr* + 2 H2(g)", "rev-vdW-DF2": -3.08, "r²SCAN+rVV10": -3.22, "optB88-vdW": -3.29, "RPBE": -2.4, "range": "0.89 eV, 30% of their mean size (0.21 eV without RPBE)", "signs": "agree"}, "in_rev-vdW-DF2": {"bonded": "Ta to 2 N and 4 Ta; N to 2 Ta", "bonds_to_the_slab_Å": {"Ta1–N(s)": [1.97, 2.08], "Ta1–Ta(s)": [2.86, 3.0, 3.01, 3.52], "N3–Ta(s)": [2.12, 2.27]}, "own_bonds_Å": {"Ta1–Br2": 2.47, "Ta1–N3": 1.89}, "bader_charge_e": 0.04, "bader_charges_e": {"Ta1": 1.99, "Br2": -0.57, "N3": -1.39}, "work_function_eV": {"clean": 4.28, "with_it": 4.61}, "d_band_centre_of_the_bonded_atoms_when_clean_eV": 0.95, "largest_move_of_a_slab_atom_Å": 0.19, "wavenumbers_cm-1": "28 35 102 144 177 260 312 479 682", "poses_and_their_eV_above_it_on_the_structures_mesh": [["Ta to 2 N and 4 Ta; N to 2 Ta", 0.0], ["Ta to 2 N and 4 Ta; N to 2 Ta", 0.14], ["Ta to 2 N and 4 Ta; Br to 1 Ta; N to 2 Ta", 0.22], ["Ta to 1 N and 2 Ta; N to 2 Ta", 0.5]], "structure_Å": "Ta1 0.00 0.00 1.05; Br2 -0.33 0.87 3.34; N3 1.51 -1.11 0.79; Ta(s) -1.64 0.32 -1.27; Ta(s) 0.32 2.93 -0.88; Ta(s) 0.43 -2.35 -0.77; N(s) 0.43 0.89 -0.78; Ta(s) 2.58 0.20 -0.48; N(s) -1.21 -1.28 0.16"}, "run_times": ["a search for a fragment's poses with the learned potential PET-MAD (99 atoms): 767 s on 16 vCPUs (Intel Xeon).", "relaxations with a learned potential, and not DFT (99 atoms): 12 s on one shared H100.", "rev-vdW-DF2 relaxation of a slab, 5 runs (96 to 99 atoms): 72 to 253 s each on 16 vCPUs (AMD EPYC).", "rev-vdW-DF2 single point on a slab, with a search for lower electronic states, 3 runs (96 to 99 atoms): 51 to 1,028 s each on 16 vCPUs (AMD EPYC, Intel Xeon).", "r²SCAN+rVV10 single point on a slab, with a search for lower electronic states, 2 runs (96 to 99 atoms): 300 to 514 s each on 16 vCPUs (AMD EPYC, Intel Xeon).", "optB88-vdW single point on a slab, with a search for lower electronic states, 2 runs (96 to 99 atoms): 78 to 90 s each on 16 vCPUs (AMD EPYC).", "RPBE single point on a slab, with a search for lower electronic states, 2 runs (96 to 99 atoms): 80 to 153 s each on 16 vCPUs (AMD EPYC, Intel Xeon).", "rev-vdW-DF2 force constants of an adsorbate by finite differences in the DFT code (99 atoms): 419 s on 16 vCPUs (AMD EPYC)."]}